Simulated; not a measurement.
{"formula": "GaAl3O6", "space_group": "R-3", "property": "infrared spectrum", "method": {"name": "r²SCAN, from the harmonic vibrations at Γ and the Born charges", "program": "dft", "known_error": "In our tests of r²SCAN on 200 measured infrared and Raman lines of 41 crystals, half of the frequencies were within 1.6% and nine in ten within 7%, soft ones worst, but no intensity was compared with a measurement."}, "notes": ["By symmetry, the optical modes are 10Ag + 10Eg, seen in Raman spectra alone; and 9Au + 9Eu, seen in infrared spectra alone.", "The lines are at their harmonic, transverse frequencies. Stability away from Γ wasn't calculated. Intensities are areas, averaged over directions and for a mole of the formula as it's written. A relative one has the largest as 100, and is null where symmetry forbids the line. Brackets give the direction of the field that is absorbed. Only the main shares of the kinetic energy are given. A line with no motion named may still stretch bonds.", "The remaining notes are on the crystal's structure and ground state.", "The gap in r²SCAN is typically 20 to 30% too narrow, by our tests."], "structure": {"cell": {"a": 4.816, "c": 26.233}, "sites": [["Ga", "6c", 0, 0, 0.0722], ["Al", "6c", 0, 0, 0.1751], ["Al", "6c", 0, 0, 0.3246], ["Al", "6c", 0, 0, 0.4272], ["O", "18f", 0.0011, 0.3114, 0.1259], ["O", "18f", 0.0115, 0.7051, 0.3746]], "relaxed_in": "r²SCAN", "starting_structure": "an ordered model of a disordered alloy, made by putting other elements into a structure from the Materials Project or the Crystallography Open Database and relaxing it with the learned potential PET-OMat"}, "values": {"infrared_active_lines": 18, "strongest_line_cm-1": 552, "its_intensity_km_per_mol": 3129, "total_intensity_km_per_mol": 7992, "highest_polar_longitudinal_frequency_cm-1": 857, "lines": [{"frequency_cm-1": 177, "symmetry": "Eg", "relative_intensity": null, "raman_active": true, "kinetic_energy": "Ga 66%, O 19%, Al 15%"}, {"frequency_cm-1": 198, "symmetry": "Eu (⊥ c)", "relative_intensity": 0, "raman_active": false, "kinetic_energy": "Al 50%, O 39%"}, {"frequency_cm-1": 219, "symmetry": "Ag", "relative_intensity": null, "raman_active": true, "kinetic_energy": "Ga 82%, Al 16%"}, {"frequency_cm-1": 226, "symmetry": "Au (∥ c)", "relative_intensity": 4, "raman_active": false, "kinetic_energy": "Ga 59%, Al 25%, O 16%"}, {"frequency_cm-1": 303, "symmetry": "Eu (⊥ c)", "relative_intensity": 9, "raman_active": false, "kinetic_energy": "Ga 48%, Al 26%, O 26%"}, {"frequency_cm-1": 319, "symmetry": "Ag", "relative_intensity": null, "raman_active": true, "kinetic_energy": "Al 83%, O 16%"}, {"frequency_cm-1": 346, "symmetry": "Eg", "relative_intensity": null, "raman_active": true, "kinetic_energy": "O 45%, Al 30%, Ga 25%"}, {"frequency_cm-1": 351, "symmetry": "Ag", "relative_intensity": null, "raman_active": true, "kinetic_energy": "Al 83%"}, {"frequency_cm-1": 364, "symmetry": "Eg", "relative_intensity": null, "raman_active": true, "kinetic_energy": "O 96%"}, {"frequency_cm-1": 367, "symmetry": "Au (∥ c)", "relative_intensity": 6, "raman_active": false, "kinetic_energy": "O 50%, Al 48%"}, {"frequency_cm-1": 374, "symmetry": "Au (∥ c)", "relative_intensity": 46, "raman_active": false, "kinetic_energy": "O 58%, Al 39%"}, {"frequency_cm-1": 394, "symmetry": "Eu (⊥ c)", "relative_intensity": 14, "raman_active": false, "kinetic_energy": "O 66%, Al 30%"}, {"frequency_cm-1": 401, "symmetry": "Ag", "relative_intensity": null, "raman_active": true, "kinetic_energy": "Al 79%, O 21%"}, {"frequency_cm-1": 405, "symmetry": "Eg", "relative_intensity": null, "raman_active": true, "kinetic_energy": "O 76%, Al 24%"}, {"frequency_cm-1": 430, "symmetry": "Eu (⊥ c)", "relative_intensity": 23, "raman_active": false, "kinetic_energy": "O 77%, Al 22%"}, {"frequency_cm-1": 431, "symmetry": "Eg", "relative_intensity": null, "raman_active": true, "kinetic_energy": "O 58%, Al 41%"}, {"frequency_cm-1": 455, "symmetry": "Eu (⊥ c)", "relative_intensity": 14, "raman_active": false, "kinetic_energy": "Al 76%, O 18%"}, {"frequency_cm-1": 486, "symmetry": "Eg", "relative_intensity": null, "raman_active": true, "kinetic_energy": "Al 50%, O 48%"}, {"frequency_cm-1": 511, "symmetry": "Ag", "relative_intensity": null, "raman_active": true, "kinetic_energy": "O 84%"}, {"frequency_cm-1": 517, "symmetry": "Eg", "relative_intensity": null, "raman_active": true, "kinetic_energy": "Al 60%, O 40%", "motion": "stretches Al–O"}, {"frequency_cm-1": 517, "symmetry": "Eu (⊥ c)", "relative_intensity": 3, "raman_active": false, "kinetic_energy": "O 78%, Al 21%", "motion": "stretches Al–O"}, {"frequency_cm-1": 523, "symmetry": "Ag", "relative_intensity": null, "raman_active": true, "kinetic_energy": "O 98%"}, {"frequency_cm-1": 529, "symmetry": "Au (∥ c)", "relative_intensity": 0, "raman_active": false, "kinetic_energy": "O 83%, Al 17%"}, {"frequency_cm-1": 546, "symmetry": "Eg", "relative_intensity": null, "raman_active": true, "kinetic_energy": "Al 69%, O 28%"}, {"frequency_cm-1": 547, "symmetry": "Au (∥ c)", "relative_intensity": 0, "raman_active": false, "kinetic_energy": "Al 67%, O 26%"}, {"frequency_cm-1": 552, "symmetry": "Eu (⊥ c)", "relative_intensity": 100, "raman_active": false, "kinetic_energy": "O 69%, Al 31%", "motion": "stretches Al–O"}, {"frequency_cm-1": 575, "symmetry": "Au (∥ c)", "relative_intensity": 30, "raman_active": false, "kinetic_energy": "O 73%, Al 26%", "motion": "stretches Al–O"}, {"frequency_cm-1": 616, "symmetry": "Eu (⊥ c)", "relative_intensity": 7, "raman_active": false, "kinetic_energy": "O 94%", "motion": "stretches Al–O"}, {"frequency_cm-1": 618, "symmetry": "Ag", "relative_intensity": null, "raman_active": true, "kinetic_energy": "O 98%"}, {"frequency_cm-1": 645, "symmetry": "Au (∥ c)", "relative_intensity": 0, "raman_active": false, "kinetic_energy": "O 97%", "motion": "stretches Al–O"}, {"frequency_cm-1": 656, "symmetry": "Ag", "relative_intensity": null, "raman_active": true, "kinetic_energy": "O 97%", "motion": "stretches Al–O"}, {"frequency_cm-1": 673, "symmetry": "Eu (⊥ c)", "relative_intensity": 0, "raman_active": false, "kinetic_energy": "O 94%", "motion": "stretches Al–O"}, {"frequency_cm-1": 684, "symmetry": "Au (∥ c)", "relative_intensity": 0, "raman_active": false, "kinetic_energy": "O 96%"}, {"frequency_cm-1": 687, "symmetry": "Eg", "relative_intensity": null, "raman_active": true, "kinetic_energy": "O 95%", "motion": "stretches Al–O"}, {"frequency_cm-1": 735, "symmetry": "Eg", "relative_intensity": null, "raman_active": true, "kinetic_energy": "O 97%", "motion": "stretches Al–O"}, {"frequency_cm-1": 743, "symmetry": "Ag", "relative_intensity": null, "raman_active": true, "kinetic_energy": "O 99%", "motion": "stretches Al–O"}, {"frequency_cm-1": 782, "symmetry": "Ag", "relative_intensity": null, "raman_active": true, "kinetic_energy": "O 78%, Al 18%", "motion": "stretches Al–O"}, {"frequency_cm-1": 819, "symmetry": "Au (∥ c)", "relative_intensity": 0, "raman_active": false, "kinetic_energy": "O 62%, Al 38%", "motion": "stretches Al–O"}]}, "ground_state": {"method": "r²SCAN", "program": "dft", "energy_above_hull_meV_per_atom": 13, "magnetic_order": "none"}, "notes_on_the_results": {"notes": ["The Born charges, as means over directions and each element's atoms, are 3.15 for Ga, 3.01 for Al and −2.03 for O."]}, "run_times": {"this_property": ["r²SCAN DFPT Γ-point phonons, permittivity and Born charges with their ground state (20 atoms, 50 k-points, 50-point k-mesh for the density and further k-points of its own for the field's response): 23 s on 16 vCPUs (AMD EPYC)."]}}